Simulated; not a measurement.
{"formula": "Fe2(CO3)3", "space_group": "R3", "property": "altermagnetism and spin splitting", "method": {"name": "r²SCAN+U (U = 2.5 eV on Fe)", "program": "dft", "known_error": "Its classing of a given order agreed with a second analysis for all 137 antiferromagnets in our tests, so it is as sure as the calculated order and structure."}, "notes": ["In the calculated order, spins are opposed in all of the Fe2–Fe2 pairs at 3.47 Å and in none of the Fe1–Fe2 pairs at 3.56 Å. An element's sites are numbered as they come in the structure. The real crystal's pattern can be another.", "The remaining notes are on the crystal's structure and ground state.", "In our tests on oxides, the gap in r²SCAN with a U missed measured ones by 0.5 eV on average, and was about as often too wide as too narrow.", "r²SCAN+U can choose the wrong magnetic order, or give one to a crystal that really has none."], "structure": {"cell": {"a": 12.268, "c": 7.663}, "sites": [["Fe", "3a", 0, 0, 0], ["Fe", "9b", 0.0417, 0.4584, 0.8715], ["C", "9b", 0.005, 0.2003, 0.8493], ["C", "9b", 0.1812, 0.1304, 0.3294], ["O", "9b", 0.053, 0.3733, 0.4257], ["O", "9b", 0.0516, 0.8176, 0.3251], ["O", "9b", 0.0888, 0.5184, 0.6264], ["O", "9b", 0.1476, 0.0639, 0.8316], ["O", "9b", 0.1508, 0.0567, 0.1941], ["O", "9b", 0.2106, 0.0949, 0.4694]], "relaxed_in": "r²SCAN+U (U = 2.5 eV on Fe)", "starting_structure": "a calculated one from the Materials Project"}, "values": {"is_altermagnet": false, "largest_spin_moment_within_a_sphere_μB": 4.01}, "ground_state": {"method": "r²SCAN+U", "program": "dft", "energy_above_hull_meV_per_atom": 55, "magnetic_order": "antiferromagnetic"}, "notes_on_the_results": {"notes": ["It isn't an altermagnet, since a translation takes one spin's atoms to the other's, which makes the two spins' bands the same at every k-point. None of the orders that were searched is one."]}}